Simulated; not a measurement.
{"formula": "Bi2FeF11", "space_group": "Ibam", "property": "electric field gradients and quadrupole couplings", "method": {"name": "r²SCAN+U (U = 2.5 eV on Fe)", "program": "dft", "known_error": "In our tests on 74 crystals, none a known magnet or with a U, 83 quadrupole couplings lay typically 10% from the measured ones, but small ones can be far off, and in four salts with nearly degenerate d orbitals Fe's Mössbauer splittings were mostly 1.6 to 3 times too large."}, "notes": ["The gradients are for atoms at rest. Vzz is the tensor's principal value of largest size. A coupling is the size of eQVzz/h, for the isotope's tabulated quadrupole moment Q (Stone, IAEA, INDC(NDS)-0833, 2021, and for Bi arXiv:2503.19488). A site's number counts its element's sites in the structure's order. The gradients are calculated with harder PAW data than usual, which can change the gradients at elements other than Bi by about a tenth.", "Spin–orbit coupling is left out, which can move the gradients at and beside Bi. In our tests it moved some heavy elements' by next to nothing, and Bi's in Bi₂Se₃ by over half.", "The gradients are those of the magnetic state, whose order, uneven filling of the orbitals or slight distortion can give a site a gradient or an asymmetry that the structure's symmetry forbids. Where it makes a site's atoms differ, the largest is given. An NQR line leaves out the hyperfine field of that order, which would split it.", "The remaining notes are on the crystal's structure and ground state.", "r²SCAN+U can choose the wrong magnetic order, or give one to a crystal that really has none."], "caution": "Some of these results are doubtful; see the notes after them.", "structure": {"cell": {"a": 8.187, "b": 9.949, "c": 10.316}, "sites": [["Bi", "8j", 0.1321, 0.3108, 0], ["Fe", "4a", 0, 0, 0.25], ["F", "4d", 0.5, 0, 0], ["F", "8j", 0.1376, 0.7135, 0], ["F", "16k", 0.0763, 0.1315, 0.1334], ["F", "16k", 0.2426, 0.4044, 0.1563]], "relaxed_in": "r²SCAN+U (U = 2.5 eV on Fe)", "starting_structure": "a calculated one from the Alexandria database"}, "values": {"sites": {"Bi": {"Vzz_1e21_V_per_m2": 11.0, "asymmetry": 0.2, "Vzz_axis": "towards a neighbouring F", "isotope": "209Bi", "quadrupole_coupling_size_MHz": 112, "highest_NQR_line_MHz": 18.6}, "Fe": {"Vzz_1e21_V_per_m2": 10.7, "asymmetry": 0.33}, "F1": {"Vzz_1e21_V_per_m2": 19.9, "asymmetry": 0.16}, "F2": {"Vzz_1e21_V_per_m2": 19.8, "asymmetry": 0.06}, "F3": {"Vzz_1e21_V_per_m2": 15.4, "asymmetry": 0.06}, "F4": {"Vzz_1e21_V_per_m2": 16.9, "asymmetry": 0.17}}}, "ground_state": {"method": "r²SCAN+U", "program": "dft", "energy_above_hull_meV_per_atom": 138, "magnetic_order": "antiferromagnetic", "kind_of_order_is_decided_in_this_method": false}, "notes_on_the_results": {"notes": ["By Löwdin's projections, Bi's p orbital along the axis of Vzz holds 0.42 electrons, and the two across it 0.43 each on average. These counts move charge from anions to cations, so they compare only between sites with like neighbours, and to about 0.03 electron. In our tests an imbalance of under 0.2 electron followed the gradient poorly.", "At Fe, F1, F2, F3 and F4, a coarser mesh of k-points may change the gradient by up to a quarter, or by 0.04 × 10²¹ V/m² where it is small.", "The remaining notes are on the crystal's structure and ground state.", "The magnetic order is undecided, since the lowest states are too close to rank with confidence.", "The electrons with a U may settle in several states, and this is the lowest that a search found in this cell.", "The ground state's Fermi level lies about 1.0 eV below a gap of about 1.1 eV, with 8 holes between them for every 56 atoms.", "The crystal comes out as a metal with its U, which suits insulators: a U favours moments, and an order of charges or orbitals that would open a gap can be missed."]}, "run_times": {"this_property": ["r²SCAN+U single point with electric field gradients (56 atoms, 120 k-points, spin-polarised, 800 eV cutoff): 5.1 min on 32 vCPUs (Intel Xeon).", "r²SCAN+U single point with electric field gradients (56 atoms, 72 k-points, spin-polarised, 800 eV cutoff): 6.7 min on 16 vCPUs (AMD EPYC).", "r²SCAN+U single point (56 atoms, 108 k-points, spin-polarised): 4.4 min on 16 vCPUs (AMD EPYC).", "Together these used 5.7 vCPU-hours."]}}